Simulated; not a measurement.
{"formula": "ScIr2In", "space_group": "P4/mmm", "property": "relaxed structure and formation energy", "method": {"name": "r²SCAN", "program": "our DFT code", "known_error": "On alloys and other crystals with few anions or none in our tests, it missed measured formation enthalpies by 0.05 eV per atom and volumes by 1.5% on average. Its competing phases and elements may have used any of our builds. Put on one zero, their energies agreed within 0.13 meV per atom in nine of ten, but about one magnetic run in fifty ended in another state."}, "notes": ["A learned potential took the relaxation's first steps, and DFT finished it. No distortion of lower symmetry was looked for, except any that an order of spins or orbitals brings, so the crystal may be unstable against one.", "The values with spin–orbit coupling rest on a further run, with no atom moved. All the others leave it out. In our tests on six compounds, our DFT code and VASP differed by 0.01 eV per atom on average in the coupling's effect on the formation energy.", "The hull is built from a list of measured and predicted phases of these elements, in the same method. Most of those were relaxed by a learned potential and then loosely by DFT, which in a few left the potential's cell as it was.", "In our tests the cohesive energies of 22 transition metals missed by 0.4 eV per atom on average, and a compound carries its elements' errors in proportion.", "The states at the Fermi level are averaged over about 0.1 eV.", "The formation energy is relative to hcp Sc (ferromagnetic in r²SCAN, unlike the real metal; the moments lower that metal by about 40 meV per Sc atom), fcc Ir and tetragonal In."], "caution": "Some of these results are doubtful; see the notes after them.", "values": {"formation_energy_eV_per_atom": -0.731, "energy_above_hull_meV_per_atom": 0, "cohesive_energy_eV_per_atom": 5.9, "band_gap_eV": 0.0, "states_at_fermi_level_per_eV_per_atom": 0.19, "unenhanced_sommerfeld_coefficient_mJ_per_K2_per_mol_of_atoms": 0.46, "density_g_per_cm3": 13.69, "volume_Å3_per_atom": 16.51, "magnetic_order": "none", "formation_energy_with_spin_orbit_eV_per_atom": -0.707, "band_gap_with_spin_orbit_eV": 0.0, "states_at_fermi_level_with_spin_orbit_per_eV_per_atom": 0.19, "dimensions_of_bonding": 3, "is_polar": false, "nearest_neighbours_Å": {"Ir–In": 2.79, "Sc–Ir": 2.79}, "neighbours": {"Sc": "8 Ir at 2.79 Å, 4 In at 3.07 Å and 2 Sc at 3.51 Å", "Ir": "4 Sc at 2.79 Å, 4 In at 2.79 Å and 4 Ir at 3.07 Å", "In": "8 Ir at 2.79 Å and 4 Sc at 3.07 Å"}, "shortest_distances_of_other_pairs_Å": {"In–In": 3.51}, "lowest_mixture_of_other_formulas": [{"formula": "Sc2Ir3In", "space_group": "P-3m1", "share_of_atoms": 0.5, "formation_energy_eV_per_atom": -0.864, "structure_is_by_analogy": true}, {"formula": "IrIn2", "space_group": "Fm-3m", "share_of_atoms": 0.25, "formation_energy_eV_per_atom": -0.282, "structure_is_from": "Alexandria"}, {"formula": "ScIr2", "space_group": "P6_3/mmc", "share_of_atoms": 0.25, "formation_energy_eV_per_atom": -0.848, "structure_is_from": "OQMD"}], "energy_above_that_mixture_meV_per_atom": -17}, "structure": {"cell": {"a": 4.336, "c": 3.512}, "sites": [["Sc", "1a", 0, 0, 0], ["Ir", "2e", 0, 0.5, 0.5], ["In", "1c", 0.5, 0.5, 0]], "relaxed_in": "r²SCAN", "before_relaxation": {"source": "a calculated one from the Open Quantum Materials Database", "space_group": "P4/mmm", "cell": {"a": 4.36, "c": 3.55}, "sites": [["Sc", "1a", 0, 0, 0], ["Ir", "2e", 0, 0.5, 0.5], ["In", "1c", 0.5, 0.5, 0]]}}, "notes_on_the_results": {"notes": ["The ScIr₂ in the mixture lies 37 meV per atom below a measured form, which is in space group Fd-3m (COD 2310175).", "Another structure of this formula, one from the Materials Project in space group Fm-3m, lies 3 meV per atom below the crystal, which counts as a tie, and has nearly the same volume.", "The relaxed crystal is itself among the listed phases, one from OQMD.", "No lower state came from starting with parallel spins.", "Its electrons could fill whole bands, but these overlap the next by at least 1.24 eV."]}, "run_times": {"relaxation_and_ground_state": ["The learned potential PET-MAD, first guess at the structure, which DFT may not use (4 atoms): 10 s on 4 vCPUs (Intel Xeon).", "Our DFT code, r²SCAN single point, 4 runs (4 atoms): from 4 s to 6 s (both of those: 448 k-points, spin-polarised, light settings) on 4 vCPUs, summing to 21 s.", "Our DFT code, r²SCAN relaxation, 2 runs (4 atoms): 6 s (588 k-points, 5 steps) and 23 s (3,146 k-points, 6 steps) on 4 vCPUs (AMD EPYC).", "Our DFT code, r²SCAN single point with band energies (4 atoms, 686 k-points, bands at 312 k-points): 14 s on 4 vCPUs (Intel Xeon Platinum 8488C).", "Our DFT code, r²SCAN single point with density of states (4 atoms, 2,048 k-points): 8 s on 4 vCPUs (AMD EPYC 9R45).", "Our DFT code, r²SCAN+SOC single point with density of states (4 atoms, 2,048 k-points): 88 s on 4 vCPUs (Intel Xeon Platinum 8488C).", "Together these used 11 vCPU-minutes."]}}